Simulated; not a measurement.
{"formula": "ZnAlPSe", "space_group": "R3m", "property": "lattice thermal conductivity", "of": {"temperature_K": 300}, "method": {"name": "the phonons' Boltzmann equation with three-phonon, four-phonon and isotope scattering, and wave-like tunnelling between branches, on forces from r²SCAN", "program": "The DFT code, phono3py 4.13 and FourPhonon 1.3, with our own scripts for the force constants", "known_error": "In our test of r²SCAN near 300 K on 44 crystals that are bonded in three dimensions, it lay typically 13% above single crystals' measured values and 50% above polycrystals', and one in ten was off by a factor of 2."}, "notes": ["The crystal is taken as perfectly ordered, and any mixing of its elements on one kind of site, as in a solid solution, would usually lower the conductivity, and greatly if their masses differ widely.", "The conductivity is a mean over directions, for the perfect lattice as it is at 0 K, whether or not that survives to this temperature.", "The force constants were fitted to the forces in 150 randomly displaced supercells, with Born charges found by perturbation theory with r²SCAN.", "The strongest bonds set the cubic forces' share, which says little of a loosely held atom.", "The carriers' medians are weighted by the heat that each mode carries, and that of the free path needn't be the product of the other two. These medians follow whichever modes still carry the heat, so more scattering can raise them.", "Branches are counted from the lowest at each wavevector.", "The phonons' mesh has 3,249 wavevectors, and a listed mode's share of the heat is that of all its equivalent wavevectors together. The modes nearest Γ also stand for the longer waves that the mesh misses, so their shares, and those of the lowest frequencies, depend on the mesh.", "The grains' walls are taken to scatter every phonon. The values by axis within one grain have the bulk crystal's tunnelling.", "Wavevectors q are in the reciprocal axes of the conventional cell.", "The remaining notes are on the crystal's structure and ground state.", "The gap in r²SCAN is typically 20 to 30% too narrow, by our tests."], "structure": {"cell": {"a": 3.924, "c": 19.337}, "sites": [["Zn", "3a", 0, 0, 0], ["Al", "3a", 0, 0, 0.4908], ["P", "3a", 0, 0, 0.1207], ["Se", "3a", 0, 0, 0.617]], "relaxed_in": "r²SCAN", "starting_structure": "a calculated one, made by putting other elements into a structure from the Materials Project or the Crystallography Open Database and relaxing it with the learned potential PET-OMat"}, "values": {"conductivity_W_per_m_K": 25, "conductivity_by_axis_W_per_m_K": {"a": 27, "b": 27, "c": 20}, "isotopically_pure_conductivity_W_per_m_K": 26, "conductivity_in_100_nm_grains_W_per_m_K": 11, "conductivity_by_axis_within_one_100_nm_grain_W_per_m_K": {"a": 14, "b": 14, "c": 6.5}, "frequency_below_which_heat_is_carried_in_100_nm_grains_cm-1": {"50%": 98, "90%": 230}, "percent_of_heat_by_the_lowest_three_branches_in_100_nm_grains": 53, "lattice_thermal_diffusivity_mm2_per_s": 14, "isochoric_heat_capacity_MJ_per_m3_K": 1.71, "heat_carriers": {"median_free_path_nm": 140, "median_speed_km_per_s": 2.9, "median_lifetime_ps": 53, "percent_of_heat_capacity_that_carries_half_the_heat": 1.8}, "frequency_below_which_heat_is_carried_cm-1": {"50%": 58, "90%": 166}, "percent_of_heat_by_frequency_cm-1": {"0 to 25": 11, "25 to 50": 32, "50 to 75": 21, "75 to 100": 9, "100 to 125": 5, "125 to 150": 7, "150 to 175": 7, "175 to 200": 2, "200 to 225": 1, "225 to 250": 2, "over 250": 4}, "percent_of_heat_by_branch": {"1": 28, "2": 27, "3": 19, "4": 12, "5": 7, "6": 2, "7 to 12": 6}, "modes_that_carry_the_most_heat": [{"branch": 2, "at": "q = (1/19, 0, 0)", "equivalent_wavevectors": 6, "frequency_cm-1": 17, "speed_km_per_s": 3.2, "lifetime_ps": 530, "percent_of_heat": 3.4}, {"branch": 1, "at": "q = (1/19, 0, 1/3)", "equivalent_wavevectors": 6, "frequency_cm-1": 26, "speed_km_per_s": 3.2, "lifetime_ps": 460, "percent_of_heat": 2.9}, {"branch": 3, "at": "q = (1/19, 0, 1/3)", "equivalent_wavevectors": 6, "frequency_cm-1": 42, "speed_km_per_s": 5.3, "lifetime_ps": 150, "percent_of_heat": 2.5}, {"branch": 1, "at": "q = (1/19, 0, 0)", "equivalent_wavevectors": 6, "frequency_cm-1": 16, "speed_km_per_s": 3.1, "lifetime_ps": 410, "percent_of_heat": 2.4}, {"branch": 3, "at": "q = (1/19, 0, 0)", "equivalent_wavevectors": 6, "frequency_cm-1": 30, "speed_km_per_s": 5.5, "lifetime_ps": 120, "percent_of_heat": 2.3}, {"branch": 3, "at": "q = (0, 0, 1/3)", "equivalent_wavevectors": 2, "frequency_cm-1": 36, "speed_km_per_s": 6.2, "lifetime_ps": 210, "percent_of_heat": 2.1}, {"branch": 3, "at": "q = (0, 1/19, 1/3)", "equivalent_wavevectors": 6, "frequency_cm-1": 44, "speed_km_per_s": 5.2, "lifetime_ps": 110, "percent_of_heat": 1.8}, {"branch": 2, "at": "q = (1/19, 1/19, 1/3)", "equivalent_wavevectors": 12, "frequency_cm-1": 34, "speed_km_per_s": 3.0, "lifetime_ps": 190, "percent_of_heat": 1.7}], "heat_capacity_weighted_anharmonic_linewidth_percent_of_frequency": 0.76, "cubic_forces_at_classical_thermal_displacements_percent_of_harmonic": 18, "four_phonon_percent_of_heat_carrying_phonons_scattering": 12, "tunnelling_percent_of_conductivity": 0}, "ground_state": {"method": "r²SCAN", "program": "dft", "energy_above_hull_meV_per_atom": 9, "magnetic_order": "none"}, "notes_on_the_results": {"notes": ["The conductivity would be 15% higher without four-phonon scattering, and 2% lower in the relaxation-time approximation.", "Our own correction for the longest sound waves, which phono3py's mesh samples poorly, gives 10% of the conductivity.", "By the fitted force constants, the lowest optical mode at Γ is 83 cm⁻¹, moving the atoms mostly perpendicular to c, with 37% of its kinetic energy on P, 34% on Al, 18% on Zn and 11% on Se; and the lowest mode of the waves that double the cell, at q = (0, 0, 3/2), is 50 cm⁻¹, moving the atoms mostly perpendicular to c, with 51% of its kinetic energy on Zn and 49% on Se.", "A separate calculation of its harmonic spectrum, by frozen waves, found no imaginary mode at its own wavevectors."]}, "run_times": {"this_property": ["Drawing of randomly displaced supercells: 1 s on 4 vCPUs (AMD EPYC).", "r²SCAN single point, 18 runs: from 9 s (28 atoms, 18 k-points) to 18 s (32 atoms, 24 k-points) on 16 vCPUs (AMD EPYC), summing to 3.8 min.", "r²SCAN single point, 136 runs: from 9 s (20 atoms, 15 k-points) to 33 s (28 atoms, 15 k-points) on 4 vCPUs (AMD EPYC), summing to 40 min.", "r²SCAN DFPT permittivity and Born charges with their ground state (4 atoms, 196 k-points, further k-points of its own for the field's response): 23 s on 4 vCPUs (AMD EPYC).", "phono3py and FourPhonon, phonon Boltzmann transport with three-phonon scattering and randomly sampled four-phonon processes, after a fit of force constants to given forces (4 atoms, 3,249 three-phonon q-points): 2.6 min on 16 vCPUs (AMD EPYC).", "Together these used 4.4 vCPU-hours."]}}